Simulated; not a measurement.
{"formula": "CaGa2S4", "space_group": "Fddd", "property": "infrared spectrum", "method": {"name": "r²SCAN, from the harmonic vibrations at Γ and the Born charges", "program": "dft", "known_error": "In our tests of r²SCAN on 200 measured infrared and Raman lines of 41 crystals, half of the frequencies were within 1.6% and nine in ten within 7%, soft ones worst, but no intensity was compared with a measurement."}, "notes": ["By symmetry, the optical modes are 19Ag + 21B1g + 22B2g + 22B3g, seen in Raman spectra alone; 20B1u + 21B2u + 21B3u, seen in infrared spectra alone; and 19Au, seen in neither.", "Only a few kinds of bond are examined in naming a mode's motion, so it may also stretch others.", "The lines are at their harmonic, transverse frequencies. Stability away from Γ wasn't calculated. Intensities are areas, averaged over directions and for a mole of the formula as it's written. A relative one has the largest as 100, and is null where symmetry forbids the line. Brackets give the direction of the field that is absorbed. Only the main shares of the kinetic energy are given.", "The remaining notes are on the crystal's structure and ground state.", "The gap in r²SCAN is typically 20 to 30% too narrow, by our tests."], "values": {"infrared_active_lines": 62, "strongest_line_cm-1": 206, "its_intensity_km_per_mol": 285, "total_intensity_km_per_mol": 2529, "highest_polar_longitudinal_frequency_cm-1": 408, "lines": [{"frequency_cm-1": 55, "symmetry": "B3u (∥ a)", "relative_intensity": 0, "raman_active": false, "kinetic_energy": "Ga 58%, S 41%"}, {"frequency_cm-1": 72, "symmetry": "B2u (∥ b)", "relative_intensity": 0, "raman_active": false, "kinetic_energy": "Ga 59%, S 39%"}, {"frequency_cm-1": 73, "symmetry": "B3g", "relative_intensity": null, "raman_active": true, "kinetic_energy": "Ga 50%, S 42%"}, {"frequency_cm-1": 74, "symmetry": "B2g", "relative_intensity": null, "raman_active": true, "kinetic_energy": "Ga 51%, S 41%"}, {"frequency_cm-1": 77, "symmetry": "B3u (∥ a)", "relative_intensity": 0, "raman_active": false, "kinetic_energy": "Ga 59%, S 37%"}, {"frequency_cm-1": 77, "symmetry": "B1u (∥ c)", "relative_intensity": 0, "raman_active": false, "kinetic_energy": "Ga 62%, S 34%"}, {"frequency_cm-1": 81, "symmetry": "B1g", "relative_intensity": null, "raman_active": true, "kinetic_energy": "S 49%, Ga 31%, Ca 19%"}, {"frequency_cm-1": 82, "symmetry": "B2u (∥ b)", "relative_intensity": 0, "raman_active": false, "kinetic_energy": "Ga 59%, S 29%"}, {"frequency_cm-1": 82, "symmetry": "B3u (∥ a)", "relative_intensity": 0, "raman_active": false, "kinetic_energy": "Ga 59%, S 30%"}, {"frequency_cm-1": 82, "symmetry": "Au", "relative_intensity": null, "raman_active": false, "kinetic_energy": "Ga 63%, S 31%"}, {"frequency_cm-1": 83, "symmetry": "Ag", "relative_intensity": null, "raman_active": true, "kinetic_energy": "S 56%, Ga 38%"}, {"frequency_cm-1": 84, "symmetry": "B1u (∥ c)", "relative_intensity": 0, "raman_active": false, "kinetic_energy": "Ga 67%, S 32%"}, {"frequency_cm-1": 86, "symmetry": "B2u (∥ b)", "relative_intensity": 0, "raman_active": false, "kinetic_energy": "Ga 58%, S 21%, Ca 21%"}, {"frequency_cm-1": 89, "symmetry": "B1g", "relative_intensity": null, "raman_active": true, "kinetic_energy": "Ga 46%, S 37%, Ca 17%"}, {"frequency_cm-1": 91, "symmetry": "Ag", "relative_intensity": null, "raman_active": true, "kinetic_energy": "Ga 61%, S 36%"}, {"frequency_cm-1": 92, "symmetry": "Au", "relative_intensity": null, "raman_active": false, "kinetic_energy": "Ga 59%, S 31%"}, {"frequency_cm-1": 92, "symmetry": "Au", "relative_intensity": null, "raman_active": false, "kinetic_energy": "Ga 66%, S 31%"}, {"frequency_cm-1": 93, "symmetry": "B1u (∥ c)", "relative_intensity": 0, "raman_active": false, "kinetic_energy": "Ga 55%, S 30%, Ca 15%"}, {"frequency_cm-1": 93, "symmetry": "B3g", "relative_intensity": null, "raman_active": true, "kinetic_energy": "Ga 36%, Ca 35%, S 29%"}, {"frequency_cm-1": 95, "symmetry": "B1g", "relative_intensity": null, "raman_active": true, "kinetic_energy": "Ga 68%, S 28%"}, {"frequency_cm-1": 96, "symmetry": "B2u (∥ b)", "relative_intensity": 1, "raman_active": false, "kinetic_energy": "Ga 37%, Ca 32%, S 31%"}, {"frequency_cm-1": 96, "symmetry": "B3g", "relative_intensity": null, "raman_active": true, "kinetic_energy": "Ca 65%, Ga 22%"}, {"frequency_cm-1": 97, "symmetry": "Au", "relative_intensity": null, "raman_active": false, "kinetic_energy": "Ga 71%, S 28%"}, {"frequency_cm-1": 97, "symmetry": "B2g", "relative_intensity": null, "raman_active": true, "kinetic_energy": "Ca 49%, Ga 28%, S 23%"}, {"frequency_cm-1": 97, "symmetry": "Ag", "relative_intensity": null, "raman_active": true, "kinetic_energy": "Ga 60%, S 34%"}, {"frequency_cm-1": 99, "symmetry": "B3u (∥ a)", "relative_intensity": 0, "raman_active": false, "kinetic_energy": "Ca 35%, Ga 33%, S 33%"}, {"frequency_cm-1": 100, "symmetry": "B3g", "relative_intensity": null, "raman_active": true, "kinetic_energy": "Ca 50%, Ga 34%, S 16%"}, {"frequency_cm-1": 103, "symmetry": "B2g", "relative_intensity": null, "raman_active": true, "kinetic_energy": "Ca 79%, S 15%"}, {"frequency_cm-1": 105, "symmetry": "B3u (∥ a)", "relative_intensity": 0, "raman_active": false, "kinetic_energy": "Ca 40%, S 31%, Ga 28%"}, {"frequency_cm-1": 105, "symmetry": "B2u (∥ b)", "relative_intensity": 3, "raman_active": false, "kinetic_energy": "Ca 62%, S 24%"}, {"frequency_cm-1": 110, "symmetry": "B1u (∥ c)", "relative_intensity": 0, "raman_active": false, "kinetic_energy": "Ga 48%, S 30%, Ca 22%"}, {"frequency_cm-1": 111, "symmetry": "B2g", "relative_intensity": null, "raman_active": true, "kinetic_energy": "Ga 65%, S 20%, Ca 15%"}, {"frequency_cm-1": 114, "symmetry": "B3u (∥ a)", "relative_intensity": 7, "raman_active": false, "kinetic_energy": "Ca 70%, Ga 19%"}, {"frequency_cm-1": 116, "symmetry": "B3g", "relative_intensity": null, "raman_active": true, "kinetic_energy": "Ga 57%, S 22%, Ca 21%"}, {"frequency_cm-1": 116, "symmetry": "B1g", "relative_intensity": null, "raman_active": true, "kinetic_energy": "Ga 41%, Ca 32%, S 27%"}, {"frequency_cm-1": 116, "symmetry": "B2g", "relative_intensity": null, "raman_active": true, "kinetic_energy": "Ga 64%, S 24%"}, {"frequency_cm-1": 117, "symmetry": "B3u (∥ a)", "relative_intensity": 4, "raman_active": false, "kinetic_energy": "Ca 75%"}, {"frequency_cm-1": 118, "symmetry": "Ag", "relative_intensity": null, "raman_active": true, "kinetic_energy": "Ga 43%, Ca 34%, S 23%"}, {"frequency_cm-1": 119, "symmetry": "B1g", "relative_intensity": null, "raman_active": true, "kinetic_energy": "Ga 43%, Ca 34%, S 23%"}, {"frequency_cm-1": 120, "symmetry": "Au", "relative_intensity": null, "raman_active": false, "kinetic_energy": "Ga 52%, S 36%"}, {"frequency_cm-1": 121, "symmetry": "B1u (∥ c)", "relative_intensity": 0, "raman_active": false, "kinetic_energy": "Ga 50%, S 33%, Ca 17%"}, {"frequency_cm-1": 122, "symmetry": "B3g", "relative_intensity": null, "raman_active": true, "kinetic_energy": "Ca 54%, Ga 36%"}, {"frequency_cm-1": 123, "symmetry": "B2u (∥ b)", "relative_intensity": 17, "raman_active": false, "kinetic_energy": "Ca 49%, Ga 37%"}, {"frequency_cm-1": 125, "symmetry": "B2g", "relative_intensity": null, "raman_active": true, "kinetic_energy": "Ga 48%, Ca 38%"}, {"frequency_cm-1": 129, "symmetry": "B3g", "relative_intensity": null, "raman_active": true, "kinetic_energy": "Ga 47%, Ca 33%, S 19%"}, {"frequency_cm-1": 129, "symmetry": "Au", "relative_intensity": null, "raman_active": false, "kinetic_energy": "Ga 52%, S 43%"}, {"frequency_cm-1": 134, "symmetry": "B2u (∥ b)", "relative_intensity": 5, "raman_active": false, "kinetic_energy": "Ca 46%, Ga 29%, S 24%"}, {"frequency_cm-1": 135, "symmetry": "B1u (∥ c)", "relative_intensity": 15, "raman_active": false, "kinetic_energy": "Ca 54%, S 26%, Ga 20%"}, {"frequency_cm-1": 142, "symmetry": "B1u (∥ c)", "relative_intensity": 4, "raman_active": false, "kinetic_energy": "S 49%, Ca 35%, Ga 15%"}, {"frequency_cm-1": 144, "symmetry": "B3u (∥ a)", "relative_intensity": 7, "raman_active": false, "kinetic_energy": "Ca 74%, S 18%"}, {"frequency_cm-1": 144, "symmetry": "B2g", "relative_intensity": null, "raman_active": true, "kinetic_energy": "S 55%, Ca 25%, Ga 19%"}, {"frequency_cm-1": 144, "symmetry": "B3g", "relative_intensity": null, "raman_active": true, "kinetic_energy": "S 85%"}, {"frequency_cm-1": 144, "symmetry": "B2u (∥ b)", "relative_intensity": 4, "raman_active": false, "kinetic_energy": "Ca 66%, S 24%"}, {"frequency_cm-1": 145, "symmetry": "B2g", "relative_intensity": null, "raman_active": true, "kinetic_energy": "Ca 50%, S 39%"}, {"frequency_cm-1": 145, "symmetry": "Au", "relative_intensity": null, "raman_active": false, "kinetic_energy": "S 54%, Ga 23%, Ca 23%"}, {"frequency_cm-1": 148, "symmetry": "Ag", "relative_intensity": null, "raman_active": true, "kinetic_energy": "S 61%, Ga 38%"}, {"frequency_cm-1": 151, "symmetry": "B1g", "relative_intensity": null, "raman_active": true, "kinetic_energy": "S 67%, Ga 31%"}, {"frequency_cm-1": 151, "symmetry": "B3u (∥ a)", "relative_intensity": 11, "raman_active": false, "kinetic_energy": "Ca 50%, Ga 25%, S 25%"}, {"frequency_cm-1": 154, "symmetry": "B2u (∥ b)", "relative_intensity": 1, "raman_active": false, "kinetic_energy": "Ca 70%, Ga 16%"}, {"frequency_cm-1": 155, "symmetry": "B3g", "relative_intensity": null, "raman_active": true, "kinetic_energy": "Ca 65%, Ga 24%"}, {"frequency_cm-1": 155, "symmetry": "Ag", "relative_intensity": null, "raman_active": true, "kinetic_energy": "S 65%, Ga 34%"}, {"frequency_cm-1": 160, "symmetry": "B1g", "relative_intensity": null, "raman_active": true, "kinetic_energy": "S 84%"}, {"frequency_cm-1": 164, "symmetry": "B1u (∥ c)", "relative_intensity": 0, "raman_active": false, "kinetic_energy": "Ca 51%, S 41%"}, {"frequency_cm-1": 166, "symmetry": "B2g", "relative_intensity": null, "raman_active": true, "kinetic_energy": "Ca 63%, Ga 21%, S 16%"}, {"frequency_cm-1": 167, "symmetry": "B3g", "relative_intensity": null, "raman_active": true, "kinetic_energy": "S 89%"}, {"frequency_cm-1": 170, "symmetry": "B1g", "relative_intensity": null, "raman_active": true, "kinetic_energy": "Ga 50%, S 27%, Ca 23%"}, {"frequency_cm-1": 172, "symmetry": "B2u (∥ b)", "relative_intensity": 0, "raman_active": false, "kinetic_energy": "S 90%"}, {"frequency_cm-1": 173, "symmetry": "Ag", "relative_intensity": null, "raman_active": true, "kinetic_energy": "Ga 75%, S 20%"}, {"frequency_cm-1": 174, "symmetry": "B1g", "relative_intensity": null, "raman_active": true, "kinetic_energy": "Ga 50%, S 40%"}, {"frequency_cm-1": 175, "symmetry": "Ag", "relative_intensity": null, "raman_active": true, "kinetic_energy": "S 51%, Ga 26%, Ca 24%"}, {"frequency_cm-1": 176, "symmetry": "B3u (∥ a)", "relative_intensity": 0, "raman_active": false, "kinetic_energy": "S 83%"}, {"frequency_cm-1": 178, "symmetry": "B2g", "relative_intensity": null, "raman_active": true, "kinetic_energy": "S 79%"}, {"frequency_cm-1": 179, "symmetry": "B1g", "relative_intensity": null, "raman_active": true, "kinetic_energy": "Ca 50%, Ga 33%, S 17%"}, {"frequency_cm-1": 180, "symmetry": "B2u (∥ b)", "relative_intensity": 0, "raman_active": false, "kinetic_energy": "S 91%"}, {"frequency_cm-1": 180, "symmetry": "B2g", "relative_intensity": null, "raman_active": true, "kinetic_energy": "Ga 46%, S 42%"}, {"frequency_cm-1": 181, "symmetry": "B3g", "relative_intensity": null, "raman_active": true, "kinetic_energy": "S 78%, Ga 21%"}, {"frequency_cm-1": 182, "symmetry": "B3g", "relative_intensity": null, "raman_active": true, "kinetic_energy": "S 65%, Ga 30%"}, {"frequency_cm-1": 182, "symmetry": "B1u (∥ c)", "relative_intensity": 0, "raman_active": false, "kinetic_energy": "S 73%, Ca 22%"}, {"frequency_cm-1": 184, "symmetry": "Au", "relative_intensity": null, "raman_active": false, "kinetic_energy": "S 68%, Ca 28%"}, {"frequency_cm-1": 184, "symmetry": "B3u (∥ a)", "relative_intensity": 0, "raman_active": false, "kinetic_energy": "S 84%"}, {"frequency_cm-1": 186, "symmetry": "B2g", "relative_intensity": null, "raman_active": true, "kinetic_energy": "S 65%, Ga 28%"}, {"frequency_cm-1": 186, "symmetry": "B2g", "relative_intensity": null, "raman_active": true, "kinetic_energy": "S 60%, Ga 25%, Ca 16%"}, {"frequency_cm-1": 190, "symmetry": "Ag", "relative_intensity": null, "raman_active": true, "kinetic_energy": "Ga 70%, S 30%"}, {"frequency_cm-1": 192, "symmetry": "B2g", "relative_intensity": null, "raman_active": true, "kinetic_energy": "S 73%, Ca 17%"}, {"frequency_cm-1": 193, "symmetry": "B3g", "relative_intensity": null, "raman_active": true, "kinetic_energy": "S 59%, Ga 22%, Ca 19%"}, {"frequency_cm-1": 193, "symmetry": "Au", "relative_intensity": null, "raman_active": false, "kinetic_energy": "S 98%"}, {"frequency_cm-1": 197, "symmetry": "B3g", "relative_intensity": null, "raman_active": true, "kinetic_energy": "S 38%, Ga 37%, Ca 25%"}, {"frequency_cm-1": 198, "symmetry": "B3u (∥ a)", "relative_intensity": 24, "raman_active": false, "kinetic_energy": "S 75%, Ga 19%"}, {"frequency_cm-1": 200, "symmetry": "B1g", "relative_intensity": null, "raman_active": true, "kinetic_energy": "S 60%, Ca 29%"}, {"frequency_cm-1": 201, "symmetry": "B3u (∥ a)", "relative_intensity": 12, "raman_active": false, "kinetic_energy": "S 74%, Ga 21%"}, {"frequency_cm-1": 202, "symmetry": "B2u (∥ b)", "relative_intensity": 23, "raman_active": false, "kinetic_energy": "S 76%, Ga 18%"}, {"frequency_cm-1": 203, "symmetry": "B1g", "relative_intensity": null, "raman_active": true, "kinetic_energy": "Ca 40%, Ga 33%, S 27%"}, {"frequency_cm-1": 203, "symmetry": "B1u (∥ c)", "relative_intensity": 61, "raman_active": false, "kinetic_energy": "S 69%, Ca 22%"}, {"frequency_cm-1": 204, "symmetry": "B1u (∥ c)", "relative_intensity": 43, "raman_active": false, "kinetic_energy": "S 69%, Ca 22%"}, {"frequency_cm-1": 204, "symmetry": "Au", "relative_intensity": null, "raman_active": false, "kinetic_energy": "S 89%"}, {"frequency_cm-1": 206, "symmetry": "B1g", "relative_intensity": null, "raman_active": true, "kinetic_energy": "S 68%, Ca 25%"}, {"frequency_cm-1": 206, "symmetry": "B2u (∥ b)", "relative_intensity": 100, "raman_active": false, "kinetic_energy": "S 73%, Ga 18%"}, {"frequency_cm-1": 207, "symmetry": "Ag", "relative_intensity": null, "raman_active": true, "kinetic_energy": "S 87%"}, {"frequency_cm-1": 208, "symmetry": "Ag", "relative_intensity": null, "raman_active": true, "kinetic_energy": "S 79%"}, {"frequency_cm-1": 210, "symmetry": "B1u (∥ c)", "relative_intensity": 3, "raman_active": false, "kinetic_energy": "S 70%, Ca 17%"}, {"frequency_cm-1": 212, "symmetry": "Au", "relative_intensity": null, "raman_active": false, "kinetic_energy": "S 81%"}, {"frequency_cm-1": 275, "symmetry": "B3u (∥ a)", "relative_intensity": 6, "raman_active": false, "kinetic_energy": "S 88%", "motion": "stretches Ga–S"}, {"frequency_cm-1": 276, "symmetry": "B2u (∥ b)", "relative_intensity": 24, "raman_active": false, "kinetic_energy": "S 88%", "motion": "stretches Ga–S"}, {"frequency_cm-1": 285, "symmetry": "B1g", "relative_intensity": null, "raman_active": true, "kinetic_energy": "S 75%, Ga 25%", "motion": "stretches Ga–S"}, {"frequency_cm-1": 286, "symmetry": "Ag", "relative_intensity": null, "raman_active": true, "kinetic_energy": "S 75%, Ga 25%", "motion": "stretches Ga–S"}, {"frequency_cm-1": 286, "symmetry": "B3g", "relative_intensity": null, "raman_active": true, "kinetic_energy": "S 78%, Ga 22%", "motion": "stretches Ga–S"}, {"frequency_cm-1": 289, "symmetry": "B1u (∥ c)", "relative_intensity": 0, "raman_active": false, "kinetic_energy": "S 83%, Ga 17%", "motion": "stretches Ga–S"}, {"frequency_cm-1": 289, "symmetry": "B1g", "relative_intensity": null, "raman_active": true, "kinetic_energy": "S 79%, Ga 21%", "motion": "stretches Ga–S"}, {"frequency_cm-1": 291, "symmetry": "B3u (∥ a)", "relative_intensity": 72, "raman_active": false, "kinetic_energy": "S 81%, Ga 19%", "motion": "stretches Ga–S"}, {"frequency_cm-1": 291, "symmetry": "B1u (∥ c)", "relative_intensity": 0, "raman_active": false, "kinetic_energy": "S 84%, Ga 16%", "motion": "stretches Ga–S"}, {"frequency_cm-1": 292, "symmetry": "Au", "relative_intensity": null, "raman_active": false, "kinetic_energy": "S 85%", "motion": "stretches Ga–S"}, {"frequency_cm-1": 296, "symmetry": "B1g", "relative_intensity": null, "raman_active": true, "kinetic_energy": "S 81%, Ga 19%", "motion": "stretches Ga–S"}, {"frequency_cm-1": 297, "symmetry": "B2g", "relative_intensity": null, "raman_active": true, "kinetic_energy": "S 82%, Ga 18%", "motion": "stretches Ga–S"}, {"frequency_cm-1": 298, "symmetry": "Ag", "relative_intensity": null, "raman_active": true, "kinetic_energy": "S 83%, Ga 17%", "motion": "stretches Ga–S"}, {"frequency_cm-1": 298, "symmetry": "B3g", "relative_intensity": null, "raman_active": true, "kinetic_energy": "S 82%, Ga 18%", "motion": "stretches Ga–S"}, {"frequency_cm-1": 305, "symmetry": "B2u (∥ b)", "relative_intensity": 37, "raman_active": false, "kinetic_energy": "S 83%, Ga 16%", "motion": "stretches Ga–S"}, {"frequency_cm-1": 305, "symmetry": "Au", "relative_intensity": null, "raman_active": false, "kinetic_energy": "S 86%", "motion": "stretches Ga–S"}, {"frequency_cm-1": 305, "symmetry": "B2g", "relative_intensity": null, "raman_active": true, "kinetic_energy": "S 83%, Ga 17%", "motion": "stretches Ga–S"}, {"frequency_cm-1": 308, "symmetry": "Ag", "relative_intensity": null, "raman_active": true, "kinetic_energy": "S 84%, Ga 16%", "motion": "stretches Ga–S"}, {"frequency_cm-1": 313, "symmetry": "B2g", "relative_intensity": null, "raman_active": true, "kinetic_energy": "S 73%, Ga 27%", "motion": "stretches Ga–S"}, {"frequency_cm-1": 314, "symmetry": "B3g", "relative_intensity": null, "raman_active": true, "kinetic_energy": "S 72%, Ga 28%", "motion": "stretches Ga–S"}, {"frequency_cm-1": 315, "symmetry": "B3g", "relative_intensity": null, "raman_active": true, "kinetic_energy": "S 72%, Ga 27%", "motion": "stretches Ga–S"}, {"frequency_cm-1": 315, "symmetry": "B2g", "relative_intensity": null, "raman_active": true, "kinetic_energy": "S 70%, Ga 29%", "motion": "stretches Ga–S"}, {"frequency_cm-1": 316, "symmetry": "B3u (∥ a)", "relative_intensity": 36, "raman_active": false, "kinetic_energy": "S 68%, Ga 31%", "motion": "stretches Ga–S"}, {"frequency_cm-1": 317, "symmetry": "B2u (∥ b)", "relative_intensity": 29, "raman_active": false, "kinetic_energy": "S 71%, Ga 29%", "motion": "stretches Ga–S"}, {"frequency_cm-1": 332, "symmetry": "B1u (∥ c)", "relative_intensity": 3, "raman_active": false, "kinetic_energy": "S 66%, Ga 34%", "motion": "stretches Ga–S"}, {"frequency_cm-1": 333, "symmetry": "B3u (∥ a)", "relative_intensity": 64, "raman_active": false, "kinetic_energy": "S 65%, Ga 35%", "motion": "stretches Ga–S"}, {"frequency_cm-1": 335, "symmetry": "B2u (∥ b)", "relative_intensity": 32, "raman_active": false, "kinetic_energy": "S 65%, Ga 35%", "motion": "stretches Ga–S"}, {"frequency_cm-1": 335, "symmetry": "Au", "relative_intensity": null, "raman_active": false, "kinetic_energy": "S 66%, Ga 33%", "motion": "stretches Ga–S"}, {"frequency_cm-1": 337, "symmetry": "B1u (∥ c)", "relative_intensity": 40, "raman_active": false, "kinetic_energy": "S 69%, Ga 30%", "motion": "stretches Ga–S"}, {"frequency_cm-1": 340, "symmetry": "B3u (∥ a)", "relative_intensity": 0, "raman_active": false, "kinetic_energy": "S 70%, Ga 30%", "motion": "stretches Ga–S"}, {"frequency_cm-1": 341, "symmetry": "Au", "relative_intensity": null, "raman_active": false, "kinetic_energy": "S 70%, Ga 30%", "motion": "stretches Ga–S"}, {"frequency_cm-1": 341, "symmetry": "B1u (∥ c)", "relative_intensity": 60, "raman_active": false, "kinetic_energy": "S 69%, Ga 30%", "motion": "stretches Ga–S"}, {"frequency_cm-1": 344, "symmetry": "Ag", "relative_intensity": null, "raman_active": true, "kinetic_energy": "S 79%, Ga 21%", "motion": "stretches Ga–S"}, {"frequency_cm-1": 344, "symmetry": "B1g", "relative_intensity": null, "raman_active": true, "kinetic_energy": "S 78%, Ga 22%", "motion": "stretches Ga–S"}, {"frequency_cm-1": 359, "symmetry": "B3g", "relative_intensity": null, "raman_active": true, "kinetic_energy": "S 89%", "motion": "stretches Ga–S"}, {"frequency_cm-1": 360, "symmetry": "Au", "relative_intensity": null, "raman_active": false, "kinetic_energy": "S 71%, Ga 29%", "motion": "stretches Ga–S"}, {"frequency_cm-1": 360, "symmetry": "Ag", "relative_intensity": null, "raman_active": true, "kinetic_energy": "S 92%", "motion": "stretches Ga–S"}, {"frequency_cm-1": 360, "symmetry": "B1g", "relative_intensity": null, "raman_active": true, "kinetic_energy": "S 93%", "motion": "stretches Ga–S"}, {"frequency_cm-1": 361, "symmetry": "B2u (∥ b)", "relative_intensity": 3, "raman_active": false, "kinetic_energy": "S 70%, Ga 28%", "motion": "stretches Ga–S"}, {"frequency_cm-1": 361, "symmetry": "B1u (∥ c)", "relative_intensity": 1, "raman_active": false, "kinetic_energy": "S 70%, Ga 30%", "motion": "stretches Ga–S"}, {"frequency_cm-1": 361, "symmetry": "B3u (∥ a)", "relative_intensity": 10, "raman_active": false, "kinetic_energy": "S 69%, Ga 30%", "motion": "stretches Ga–S"}, {"frequency_cm-1": 364, "symmetry": "Ag", "relative_intensity": null, "raman_active": true, "kinetic_energy": "S 97%", "motion": "stretches Ga–S"}, {"frequency_cm-1": 364, "symmetry": "B2g", "relative_intensity": null, "raman_active": true, "kinetic_energy": "S 90%", "motion": "stretches Ga–S"}, {"frequency_cm-1": 365, "symmetry": "B1g", "relative_intensity": null, "raman_active": true, "kinetic_energy": "S 94%", "motion": "stretches Ga–S"}, {"frequency_cm-1": 366, "symmetry": "B3g", "relative_intensity": null, "raman_active": true, "kinetic_energy": "S 87%", "motion": "stretches Ga–S"}, {"frequency_cm-1": 367, "symmetry": "B2g", "relative_intensity": null, "raman_active": true, "kinetic_energy": "S 88%", "motion": "stretches Ga–S"}, {"frequency_cm-1": 369, "symmetry": "B3u (∥ a)", "relative_intensity": 67, "raman_active": false, "kinetic_energy": "S 82%, Ga 18%", "motion": "stretches Ga–S"}, {"frequency_cm-1": 369, "symmetry": "B2u (∥ b)", "relative_intensity": 0, "raman_active": false, "kinetic_energy": "S 80%, Ga 20%", "motion": "stretches Ga–S"}, {"frequency_cm-1": 372, "symmetry": "B2u (∥ b)", "relative_intensity": 1, "raman_active": false, "kinetic_energy": "S 68%, Ga 30%", "motion": "stretches Ga–S"}, {"frequency_cm-1": 374, "symmetry": "Au", "relative_intensity": null, "raman_active": false, "kinetic_energy": "S 70%, Ga 30%", "motion": "stretches Ga–S"}, {"frequency_cm-1": 380, "symmetry": "B3u (∥ a)", "relative_intensity": 12, "raman_active": false, "kinetic_energy": "S 83%, Ga 17%", "motion": "stretches Ga–S"}, {"frequency_cm-1": 380, "symmetry": "B2u (∥ b)", "relative_intensity": 42, "raman_active": false, "kinetic_energy": "S 83%, Ga 17%", "motion": "stretches Ga–S"}, {"frequency_cm-1": 390, "symmetry": "B1u (∥ c)", "relative_intensity": 0, "raman_active": false, "kinetic_energy": "S 80%, Ga 20%", "motion": "stretches Ga–S"}, {"frequency_cm-1": 390, "symmetry": "B3g", "relative_intensity": null, "raman_active": true, "kinetic_energy": "S 71%, Ga 29%", "motion": "stretches Ga–S"}, {"frequency_cm-1": 390, "symmetry": "Au", "relative_intensity": null, "raman_active": false, "kinetic_energy": "S 80%, Ga 20%", "motion": "stretches Ga–S"}, {"frequency_cm-1": 395, "symmetry": "B1u (∥ c)", "relative_intensity": 0, "raman_active": false, "kinetic_energy": "S 82%, Ga 18%", "motion": "stretches Ga–S"}, {"frequency_cm-1": 396, "symmetry": "B2g", "relative_intensity": null, "raman_active": true, "kinetic_energy": "S 71%, Ga 28%", "motion": "stretches Ga–S"}, {"frequency_cm-1": 398, "symmetry": "Au", "relative_intensity": null, "raman_active": false, "kinetic_energy": "S 81%, Ga 19%", "motion": "stretches Ga–S"}, {"frequency_cm-1": 398, "symmetry": "B3g", "relative_intensity": null, "raman_active": true, "kinetic_energy": "S 73%, Ga 27%", "motion": "stretches Ga–S"}, {"frequency_cm-1": 402, "symmetry": "B1g", "relative_intensity": null, "raman_active": true, "kinetic_energy": "S 75%, Ga 24%", "motion": "stretches Ga–S"}, {"frequency_cm-1": 406, "symmetry": "Ag", "relative_intensity": null, "raman_active": true, "kinetic_energy": "S 75%, Ga 25%", "motion": "stretches Ga–S"}, {"frequency_cm-1": 406, "symmetry": "B2g", "relative_intensity": null, "raman_active": true, "kinetic_energy": "S 73%, Ga 26%", "motion": "stretches Ga–S"}, {"frequency_cm-1": 410, "symmetry": "B1g", "relative_intensity": null, "raman_active": true, "kinetic_energy": "S 70%, Ga 29%", "motion": "stretches Ga–S"}, {"frequency_cm-1": 411, "symmetry": "Ag", "relative_intensity": null, "raman_active": true, "kinetic_energy": "S 73%, Ga 27%", "motion": "stretches Ga–S"}]}, "structure": {"origin_choice": 2, "cell": {"a": 12.15, "b": 20.129, "c": 20.23}, "sites": [["Ca", "8a", 0.125, 0.125, 0.125], ["Ca", "8b", 0.125, 0.125, 0.625], ["Ca", "16g", 0.125, 0.125, 0.3728], ["Ga", "32h", 0.0861, 0.3043, 0.2498], ["Ga", "32h", 0.1243, 0.2617, 0.7507], ["S", "32h", 0.0008, 0.3439, 0.4986], ["S", "32h", 0.0015, 0.2502, 0.6653], ["S", "32h", 0.0014, 0.0002, 0.9147], ["S", "32h", 0.0158, 0.0814, 0.7512]], "relaxed_in": "r²SCAN", "starting_structure": "a calculated one from the Materials Project"}, "ground_state": {"method": "r²SCAN", "program": "dft", "energy_above_hull_meV_per_atom": 0, "magnetic_order": "none"}, "notes_on_the_results": {"notes": ["The Born charges, as means over directions and each element's atoms, are 2.59 for Ca, 2.59 for Ga and −1.94 for S. A line's dipole needn't follow from the mean Born charges, since their principal values run from 2.00 to 2.92 for Ca, from 1.78 to 3.21 for Ga and from −2.72 to −1.41 for S."]}, "run_times": {"this_property": ["r²SCAN DFPT Γ-point phonons, permittivity and Born charges with their ground state (56 atoms, 2×2×2 k-mesh, further k-points of its own for the field's response): 4.0 min on 16 vCPUs (AMD EPYC)."]}}